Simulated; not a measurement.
{"formula": "BN", "crystal": "cubic BN", "space_group": "F-43m", "property": "how much a point defect lowers the lattice thermal conductivity", "of": {"defect": "Sb on B's site", "site": "4a (0, 0, 0)", "charge": 1, "unpaired_electrons": 1, "guest's_distance_from_that_site_in_r²SCAN_Å": 0.16, "masses_amu": {"Sb": 121.8, "B": 10.8}, "1e20_per_cm3_as_percent_of_the_atoms": 0.059}, "series": ["Defects on B's site in cubic BN, at a charge of +1, as scatterers of heat", "Sb on B's site in cubic BN, at each charge, as a scatterer of heat", "Sb on B's site in different crystals, at a charge of +1, as a scatterer of heat"], "method": {"programs": "VASP 6.6.1 for the forces, phono3py 4.13 for three-phonon scattering and the Boltzmann equation, FourPhonon 1.3 for four-phonon scattering, and our own scripts for the sum over the three lowest branches, isotope scattering (by Tamura's formula), relaxations, force constants and T-matrix", "steps": ["The defect's spin and starting structure were taken from a separate search of ours in VASP, among several structures. By that search's energies in r²SCAN, set against HSE06's band edges, this is its stable charge for Fermi levels from 3.94 to 4.77 eV above the valence-band top, in a gap of 5.79 eV.", "It was relaxed in r²SCAN in supercells of 64 and 216 sites, and from r²SCAN's structure in HSE06 and in PBEsol in 64, each at that method's own lattice constants, in a uniform background charge, with its spin held. Since one k-point can distort a defect in the small supercell, r²SCAN relaxed it there with 4 symmetric ones, and the force that one alone then leaves was taken out of the other two methods' relaxations. Its distances and stretching constants are given for the large supercell in r²SCAN, and for the small one in the other two. ", "In each of those, force constants were calculated for the guest and its first neighbours, and for any far-moved or spin-bearing atoms and their neighbours, by moves of ±0.02 Å, with symmetry used for equivalent atoms. In r²SCAN's small supercell that was done for the nearest 17 atoms, out to about the second neighbours, and every method takes the outer ones' part from there. HSE06 and PBEsol take the change from the small supercell to the large one from r²SCAN. Further out, to about 7 Å, the change in the force constants comes from the defect's strain and the pure crystal's third-order constants.", "Each phonon's rate of scattering is the T-matrix's, which holds to all orders for one defect in an endless crystal (after Mingo and others, 2010). It's averaged over the defect's orientations, multiplied by the concentration, and added to the phonon's other rates. A rate that is given for a frequency is a weighted mean over the phonons within about 12% of it, each scaled to it as the fourth power (or within about 20% and as the square, for the pure crystal's). So near a sharp resonance it can be far from the rate at that very frequency. Mass and bonds interfere, so their separate parts don't add up to the whole. A resonance here is a frequency at which one scattering channel's phase shift rises through an odd multiple of π/2, where that channel scatters as strongly as it can. It may be sharp or very broad, and is counted only if the shift goes on by at least 0.1π before it falls back. The shifts are found with the crystal's spectrum smoothed over about 0.2% of its highest frequency, so a resonance that needs a sharper feature of that spectrum, such as a flat band's edge, isn't counted. In 200 tests on coarser grids of frequencies and wavevectors, 96% gave the same result within 3%. In the others the lowest resonance moved by up to 60%, or was found on only one grid.", "The pure crystal was relaxed in each method, at 0 K and with no thermal expansion. HSE06's was relaxed in r²SCAN with the hybrid's change in the forces and stress added, as found in a supercell of 64 atoms.", "Its harmonic force constants come from moving each atom by ±0.02 Å, in r²SCAN in a supercell of 216 atoms. HSE06's and PBEsol's are those, plus the method's own difference from r²SCAN in 64 atoms. Each supercell has one k-point, away from Γ, and a cutoff of 420 eV. The dipoles' long-range part has VASP's Born charges in PBEsol, and the electronic permittivity in r²SCAN from our DFT code. It's multiplied by 0.97 in HSE06 and 0.83 in PBEsol, as fitted to their distant force constants.", "Its third- and fourth-order constants were fitted to the forces in small, randomly shaken supercells, in r²SCAN and in PBEsol. HSE06 has no fit of its own. It takes r²SCAN's, with the third order multiplied by 1.06, the ratio of the two methods' cubic forces in one shaken supercell.", "The conductivity is the lattice's alone, with three-phonon, four-phonon and natural isotope scattering, and is a mean over directions unless one is named. Relaxation times were summed over a mesh of 29,791 wavevectors, except in the three lowest branches, which our own script summed over 6,000 distinct ones that crowd towards Γ. There the three- and four-phonon rates are interpolated, with the three-phonon ones near Γ calculated on meshes two and four times as fine. For longer waves than were calculated, both are taken to fall as the square of the frequency. What the full solution of the Boltzmann equation adds to the relaxation times' result was taken from a mesh of 9,261 wavevectors, and the tunnelling between branches was added."], "known_error": "This method missed our pass mark against measurements at 300 K. For 11 impurities that give few free carriers, r²SCAN's added thermal resistivity is typically off by a factor of 1.6, either way, where the mark was 1.5. The worst three are off by 2.5 to 3, and the conductivity itself typically by 22%. Of 21 pairs of their samples that differ clearly, 15 are in the right order. A twelfth impurity gave no result. It's much worse for dopants that give free carriers. For five in Si, 3C-SiC and GaN, the measured added resistivity is typically four times r²SCAN's, and can be far more, probably because the carriers' own scattering is left out. So these values aren't those of a crystal with that many free carriers. The change in the force constants is cut off beyond the nearest atoms, in every method alike. Against r²SCAN's own forces for a frozen sound wave, on ten dopants, that put the bonds' part of the scattering off by about 10% in the middle of the acoustic band, and by a typical factor of 1.5 (2.7 at worst) at the lowest frequencies tested, either way. Against published calculations of 12 defects, r²SCAN's added resistivity is within 40% for nine. For three shallow dopants it's about two to four times smaller than theirs, which we haven't explained."}, "results": {"r²SCAN": {"mean_conductivity_at_300_K_without_free_carriers_W_per_m_K": {"pure": 788, "1e17 per cm³": 782, "1e18 per cm³": 746, "1e19 per cm³": 587, "1e20 per cm³": 252, "1e21 per cm³": 61.9}, "defects_per_cm3_that_lower_it_by": {"a tenth": 2.3e+18, "half": 3.9e+19}, "with_1e20_defects_per_cm3": {"fall_at_300_K_percent": 68, "added_thermal_resistivity_at_300_K_m_K_per_kW": 2.7, "conductivity_at_300_K_with_part_of_the_scattering_W_per_m_K": {"the change of mass alone": 319, "the change of the bonds alone": 339}, "other_conductivities_W_per_m_K": {"at 200 K": {"pure": 1530, "with_defects": 307}, "at 400 K": {"pure": 588, "with_defects": 240}, "at 600 K": {"pure": 414, "with_defects": 216}, "with boundaries that limit free paths to 20 nm, at 300 K": {"pure": 67.5, "with_defects": 52.9}, "with boundaries that limit free paths to 100 nm, at 300 K": {"pure": 216, "with_defects": 119}, "with boundaries that limit free paths to 1000 nm, at 300 K": {"pure": 535, "with_defects": 184}}, "below_which_half_of_the_heat_is_carried_by_relaxation_times_at_300_K": {"frequency_THz": {"pure": 11}, "free_path_nm": {"pure": 270}}, "mean_scattering_rates_of_phonons_at_300_K_per_ns": {"3 THz": {"by_the_defects": 4.4, "by_their_mass_alone": 2.8, "by_their_bonds_alone": 0.41, "in_the_pure_crystal": 5.4}, "4 THz": {"by_the_defects": 35, "by_their_mass_alone": 15, "by_their_bonds_alone": 1.4, "in_the_pure_crystal": 9.0}, "6 THz": {"by_the_defects": 620, "by_their_mass_alone": 660, "by_their_bonds_alone": 9.2, "in_the_pure_crystal": 19}, "8 THz": {"by_the_defects": 97, "by_their_mass_alone": 250, "by_their_bonds_alone": 45, "in_the_pure_crystal": 27}, "12 THz": {"by_the_defects": 100, "by_their_mass_alone": 66, "by_their_bonds_alone": 240, "in_the_pure_crystal": 39}, "16 THz": {"by_the_defects": 140, "by_their_mass_alone": 57, "by_their_bonds_alone": 150, "in_the_pure_crystal": 69}}}, "lowest_resonance": {"frequency_THz": 5.2}, "the_guest's_neighbours": [{"to": "3 N", "distance_Å": 1.91, "stretching_constant_eV_per_Å2": 25.4}, {"to": "1 N", "distance_Å": 1.93, "stretching_constant_eV_per_Å2": 25.7}], "B's_neighbours_in_the_pure_crystal": [{"to": "4 N", "distance_Å": 1.56, "stretching_constant_eV_per_Å2": 9.3}], "principal_stiffnesses_against_moving_that_atom_alone_eV_per_Å2": {"Sb": [37.4, 51.7, 51.7], "B in the pure crystal": [33.1, 33.1, 33.1]}}, "HSE06": {"mean_conductivity_at_300_K_without_free_carriers_W_per_m_K": {"pure": 879, "1e17 per cm³": 871, "1e18 per cm³": 827, "1e19 per cm³": 645, "1e20 per cm³": 276, "1e21 per cm³": 69.4}, "defects_per_cm3_that_lower_it_by": {"a tenth": 2.1e+18, "half": 3.7e+19}, "with_1e20_defects_per_cm3": {"fall_at_300_K_percent": 69, "added_thermal_resistivity_at_300_K_m_K_per_kW": 2.5, "conductivity_at_300_K_with_part_of_the_scattering_W_per_m_K": {"the change of mass alone": 339, "the change of the bonds alone": 381}, "other_conductivities_W_per_m_K": {"at 200 K": {"pure": 1720, "with_defects": 340}, "at 400 K": {"pure": 651, "with_defects": 263}, "at 600 K": {"pure": 460, "with_defects": 238}, "with boundaries that limit free paths to 20 nm, at 300 K": {"pure": 69.4, "with_defects": 54.8}, "with boundaries that limit free paths to 100 nm, at 300 K": {"pure": 226, "with_defects": 125}, "with boundaries that limit free paths to 1000 nm, at 300 K": {"pure": 579, "with_defects": 197}}, "below_which_half_of_the_heat_is_carried_by_relaxation_times_at_300_K": {"frequency_THz": {"pure": 11}, "free_path_nm": {"pure": 310}}, "mean_scattering_rates_of_phonons_at_300_K_per_ns": {"3 THz": {"by_the_defects": 3.9, "by_their_mass_alone": 2.6, "by_their_bonds_alone": 0.35, "in_the_pure_crystal": 4.7}, "4 THz": {"by_the_defects": 28, "by_their_mass_alone": 13, "by_their_bonds_alone": 1.2, "in_the_pure_crystal": 8.4}, "6 THz": {"by_the_defects": 820, "by_their_mass_alone": 560, "by_their_bonds_alone": 7.9, "in_the_pure_crystal": 16}, "8 THz": {"by_the_defects": 110, "by_their_mass_alone": 280, "by_their_bonds_alone": 38, "in_the_pure_crystal": 23}, "12 THz": {"by_the_defects": 98, "by_their_mass_alone": 69, "by_their_bonds_alone": 210, "in_the_pure_crystal": 35}, "16 THz": {"by_the_defects": 140, "by_their_mass_alone": 58, "by_their_bonds_alone": 150, "in_the_pure_crystal": 65}}}, "lowest_resonance": {"frequency_THz": 5.5}, "the_guest's_neighbours": [{"to": "3 N", "distance_Å": 1.88, "stretching_constant_eV_per_Å2": 28.9}, {"to": "1 N", "distance_Å": 1.92, "stretching_constant_eV_per_Å2": 26.5}], "B's_neighbours_in_the_pure_crystal": [{"to": "4 N", "distance_Å": 1.56, "stretching_constant_eV_per_Å2": 10.5}], "principal_stiffnesses_against_moving_that_atom_alone_eV_per_Å2": {"Sb": [39.4, 54.2, 54.2], "B in the pure crystal": [34.8, 34.8, 34.8]}}, "PBEsol": {"mean_conductivity_at_300_K_without_free_carriers_W_per_m_K": {"pure": 844, "1e17 per cm³": 837, "1e18 per cm³": 794, "1e19 per cm³": 619, "1e20 per cm³": 257, "1e21 per cm³": 61.8}, "defects_per_cm3_that_lower_it_by": {"a tenth": 2.1e+18, "half": 3.6e+19}, "with_1e20_defects_per_cm3": {"fall_at_300_K_percent": 70, "added_thermal_resistivity_at_300_K_m_K_per_kW": 2.7, "conductivity_at_300_K_with_part_of_the_scattering_W_per_m_K": {"the change of mass alone": 330, "the change of the bonds alone": 314}, "other_conductivities_W_per_m_K": {"at 200 K": {"pure": 1640, "with_defects": 302}, "at 400 K": {"pure": 626, "with_defects": 247}, "at 600 K": {"pure": 436, "with_defects": 223}, "with boundaries that limit free paths to 20 nm, at 300 K": {"pure": 69.5, "with_defects": 54.6}, "with boundaries that limit free paths to 100 nm, at 300 K": {"pure": 225, "with_defects": 124}, "with boundaries that limit free paths to 1000 nm, at 300 K": {"pure": 566, "with_defects": 190}}, "below_which_half_of_the_heat_is_carried_by_relaxation_times_at_300_K": {"frequency_THz": {"pure": 11}, "free_path_nm": {"pure": 290}}, "mean_scattering_rates_of_phonons_at_300_K_per_ns": {"3 THz": {"by_the_defects": 16, "by_their_mass_alone": 3.0, "by_their_bonds_alone": 0.9, "in_the_pure_crystal": 5.2}, "4 THz": {"by_the_defects": 230, "by_their_mass_alone": 16, "by_their_bonds_alone": 3.4, "in_the_pure_crystal": 9.2}, "6 THz": {"by_the_defects": 160, "by_their_mass_alone": 700, "by_their_bonds_alone": 38, "in_the_pure_crystal": 17}, "8 THz": {"by_the_defects": 68, "by_their_mass_alone": 230, "by_their_bonds_alone": 310, "in_the_pure_crystal": 23}, "12 THz": {"by_the_defects": 100, "by_their_mass_alone": 64, "by_their_bonds_alone": 160, "in_the_pure_crystal": 37}, "16 THz": {"by_the_defects": 140, "by_their_mass_alone": 60, "by_their_bonds_alone": 130, "in_the_pure_crystal": 69}}}, "lowest_resonance": {"frequency_THz": 3.6}, "the_guest's_neighbours": [{"to": "3 N", "distance_Å": 1.91, "stretching_constant_eV_per_Å2": 26.3}, {"to": "1 N", "distance_Å": 1.93, "stretching_constant_eV_per_Å2": 28.0}], "B's_neighbours_in_the_pure_crystal": [{"to": "4 N", "distance_Å": 1.56, "stretching_constant_eV_per_Å2": 10.0}], "principal_stiffnesses_against_moving_that_atom_alone_eV_per_Å2": {"Sb": [35.1, 48.1, 48.1], "B in the pure crystal": [33.0, 33.0, 33.0]}}}, "agreement": "At 300 K, 1e20 of these defects per cm³ lower the mean conductivity by 68% in r²SCAN, 69% in HSE06 and 70% in PBEsol. So the methods agree closely on the added resistivity, whose largest value is 1.09 times the smallest. Beside that of the B that it replaces, the guest's mean stiffness is 42% higher in r²SCAN, 41% higher in HSE06 and 33% higher in PBEsol. In every method the changes of mass and of the bonds scatter about equally. The lowest resonance is at 5.2 THz in r²SCAN, 5.5 THz in HSE06 and 3.6 THz in PBEsol.", "structure": {"host": {"cell_in_Å": {"r²SCAN": {"a": 3.613}, "HSE06": {"a": 3.597}, "PBEsol": {"a": 3.607}}, "sites_in_r²SCAN": [["B", "4a", 0.0, 0.0, 0.0], ["N", "4c", 0.25, 0.25, 0.25]], "starting_structure": "a measured one from the Crystallography Open Database"}, "the_guest's_place_in_r²SCAN_as_fractions_of_the_cell": [0.975, 0.025, 0.025], "nearby_atoms_in_r²SCAN_in_Å_from_the_guest_with_x_along_a_and_y_in_the_plane_of_a_and_b": [["Sb", 0.0, 0.0, 0.0], ["N", 1.27, 1.01, 1.01], ["N", -1.01, -1.27, 1.01], ["N", -1.01, 1.01, -1.27], ["N", 1.12, -1.12, -1.12], ["B", -1.78, 1.78, -0.12], ["B", -1.78, -0.12, 1.78], ["B", 0.12, 1.78, 1.78], ["B", 2.0, 1.79, -0.07], ["B", -1.79, -2.0, -0.07], ["B", -1.79, -0.07, -2.0], ["B", 0.07, 1.79, -2.0], ["B", 2.0, -0.07, 1.79], ["B", 0.07, -2.0, 1.79], ["B", 1.95, -1.95, -0.09], ["B", 0.09, -1.95, -1.95], ["B", 1.95, -0.09, -1.95]]}, "notes": {"on all the methods": ["These values are for this defect alone, spread at random, with no clusters or precipitates. The higher concentrations may be far more than the crystal can dissolve.", "A charged defect comes with free carriers or with other defects that balance its charge, and their own scattering is left out, as is any heat that carriers conduct. For a shallow dopant, the free carriers can scatter more than the dopant does.", "The charge's pull on the ions is included only within the supercell. In 16 tests in r²SCAN, carrying it on to 11 Å by Coulomb's law typically raised the added resistivity by about 10% (from −4 to +21%), so it's probably a little low here, unless other charges screen that pull. The rates at the lowest frequencies typically rose by half, and at most nearly threefold, while some others fell. In 56 more tests it moved the lowest resonance by over 10% in about a tenth, and at most by a factor of two.", "Scattering by the defect's spin, or by its hopping between equivalent distortions, is left out.", "Spin–orbit coupling is left out.", "In r²SCAN, the added resistivity at 1e20 per cm³ changes by 1.9% without the finest mesh of wavevectors, by relaxation times, and by 0.16% if the second neighbours' own force constants come from the strain alone.", "In the small supercell, one k-point leaves a force of up to 0.15 eV/Å in r²SCAN on the structure that was relaxed with several. So the defect feels its periodic images strongly there, and the other methods' differences from r²SCAN are less sure.", "The pure crystal's own force constants and scattering rates were calculated once beforehand, in 86 core-hours, which the runs below leave out.", "VASP prints its BRMIX warning once in a charged cell's first, rough run, since that starts from neutral atoms' density. That one is harmless."]}, "run_times": ["r²SCAN relaxation in VASP, 2 runs (64 to 216 atoms): 288 to 1,088 s each on 32 vCPUs (AMD EPYC, Intel Xeon).", "r²SCAN relaxation in VASP (64 atoms): 52 s on 16 vCPUs (AMD EPYC).", "r²SCAN force constants in VASP (64 atoms): 1,648 s on 16 vCPUs (AMD EPYC).", "the change in the force constants, and the supercell's stability, 4 runs: 1 to 2 s each on 4 vCPUs (AMD EPYC, Intel Xeon).", "r²SCAN force constants in VASP, 5 runs (216 atoms): 1,245 to 1,900 s each on 32 vCPUs (AMD EPYC, Intel Xeon).", "the T-matrix, and the Boltzmann equation in phono3py, 3 runs: 265 to 286 s each on 16 vCPUs (AMD EPYC, Intel Xeon).", "the scattering's phase shifts, for any resonances, 3 runs: 75 to 89 s each on 16 vCPUs (AMD EPYC, Intel Xeon).", "HSE06 relaxation in VASP (64 atoms): 293 s on 16 vCPUs (Intel Xeon).", "HSE06 single point, with the orbitals' phases, in VASP (64 atoms): 187 s on 16 vCPUs (AMD EPYC).", "HSE06 force constants in VASP (64 atoms): 2,815 s on 16 vCPUs (Intel Xeon).", "PBEsol relaxation in VASP (64 atoms): 101 s on 16 vCPUs (AMD EPYC).", "PBEsol force constants in VASP (64 atoms): 632 s on 16 vCPUs (Intel Xeon)."]}